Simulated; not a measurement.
{"formula": "Ca2FeH6", "space_group": "Fm-3m", "property": "electric field gradients and quadrupole couplings", "method": {"name": "r²SCAN", "program": "dft", "known_error": "In our tests on 74 crystals, 83 quadrupole couplings of various elements lay typically 10% from the measured ones, and within 25% four times in five, though small ones can be far off."}, "notes": ["The gradients are for atoms at rest. Vzz is the tensor's principal value of largest size. A coupling is the size of eQVzz/h, for the isotope's tabulated quadrupole moment Q (Stone, IAEA, INDC(NDS)-0833, 2021).", "Our tests had no ²H.", "The remaining notes are on the crystal's structure and ground state.", "The gap in r²SCAN is typically 20 to 30% too narrow, by our tests."], "values": {"sites": {"Ca": {"Vzz_1e21_V_per_m2": 0.0}, "Fe": {"Vzz_1e21_V_per_m2": 0.0}, "H": {"Vzz_1e21_V_per_m2": 0.81, "asymmetry": 0.0, "Vzz_axis": "along ⟨100⟩ (towards a neighbouring Fe)", "isotope": "2H", "quadrupole_coupling_size_MHz": 0.056, "highest_NQR_line_MHz": 0.042}}}, "structure": {"cell": {"a": 6.981}, "sites": [["Ca", "8c", 0.25, 0.25, 0.25], ["Fe", "4a", 0, 0, 0], ["H", "24e", 0.2283, 0, 0]], "relaxed_in": "r²SCAN", "starting_structure": "a calculated one from the Materials Project"}, "ground_state": {"method": "r²SCAN", "program": "dft", "energy_above_hull_meV_per_atom": 0, "magnetic_order": "none"}, "notes_on_the_results": {"notes": ["Among the atoms of H, Vzz lies along 3 different directions."]}, "run_times": {"this_property": ["r²SCAN single point with electric field gradients (9 atoms, 432 k-points): 5 s on 4 vCPUs (Intel Xeon)."]}}